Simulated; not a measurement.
{"formula": "Fe3Pt", "space_group": "Cmcm", "property": "relaxed structure and formation energy", "method": {"name": "r²SCAN", "program": "dft", "known_error": "On magnetic metals in our tests, it missed measured formation enthalpies by 0.08 eV per atom and volumes by 2% on average. Its competing phases and elements may have used any of our builds. Put on one zero, their energies agreed within 0.13 meV per atom in nine of ten, but about one magnetic run in fifty ended in another state."}, "notes": ["A learned potential took the relaxation's first steps, and DFT finished it. No distortion of lower symmetry was looked for, except any that an order of spins or orbitals brings, so the crystal may be unstable against one.", "The values with spin–orbit coupling rest on a further run, with no atom moved and the spins started along c. All the others leave it out.", "The hull is built from a list of measured and predicted phases of these elements, in the same method. Most of those were relaxed by a learned potential and then loosely by DFT, which in a few left the potential's cell as it was.", "In our tests the cohesive energies of 22 transition metals missed by 0.4 eV per atom on average, and a compound carries its elements' errors in proportion.", "The states at the Fermi level are averaged over about 0.1 eV.", "A label such as Fe1 counts that element's sites, in the structure's order.", "The formation energy is relative to ferromagnetic bcc Fe and fcc Pt.", "r²SCAN puts the magnetic metals Cr, Fe and Co too low in energy beside many of their compounds, so one that has been made can seem unstable, most of all where that element is among its competing phases. In our tests, the formation energies of CoSb, Co₂P, Zr₂Co, HfCo₂, FeGe, FeSi and Cr₃Si lay about 0.1 to 0.2 eV per atom above measured ones, but those of Pt's alloys with Cr or Fe (CrPt₃, FePt, FePt₃ and Fe₃Pt) lay about as far below.", "r²SCAN can give a metal moments that are too large, or that the real one lacks, and can choose the wrong order."], "values": {"formation_energy_eV_per_atom": -0.166, "energy_above_hull_meV_per_atom": 41, "cohesive_energy_eV_per_atom": 5.08, "band_gap_eV": 0.0, "states_at_fermi_level_per_eV_per_atom": 0.61, "unenhanced_sommerfeld_coefficient_mJ_per_K2_per_mol_of_atoms": 1.44, "density_g_per_cm3": 11.56, "volume_Å3_per_atom": 13.02, "magnetic_order": "ferromagnetic", "kind_of_order_is_decided_in_this_method": true, "net_moment_μB_per_formula_unit": 9.2, "formation_energy_with_spin_orbit_eV_per_atom": -0.164, "band_gap_with_spin_orbit_eV": 0.0, "states_at_fermi_level_with_spin_orbit_per_eV_per_atom": 0.62, "dimensions_of_bonding": 3, "is_polar": false, "nearest_neighbours_Å": {"Fe–Fe": 2.51, "Fe–Pt": 2.51}, "neighbours": {"Fe1": "10 Fe (6 at 2.51 to 2.58 and 4 at 2.96 Å) and 3 Pt (2 at 2.51 and 1 at 2.83 Å)", "Fe2": "8 Fe (6 at 2.53 to 2.62 and 2 at 2.96 Å) and 4 Pt (1 at 2.53, 1 at 2.59 and 2 at 2.89 Å)", "Pt": "11 Fe at 2.51 to 2.89 Å and 2 Pt at 2.77 Å"}, "lowest_mixture_of_other_formulas": [{"formula": "Fe5Pt", "space_group": "Cmmm", "share_of_atoms": 0.75, "formation_energy_eV_per_atom": -0.16, "structure_is_from": "Alexandria"}, {"formula": "FePt", "space_group": "P4/mmm", "share_of_atoms": 0.25, "formation_energy_eV_per_atom": -0.341, "structure_is_from": "the Materials Project"}], "energy_above_that_mixture_meV_per_atom": 39}, "measured": ["Measured on Fe3Pt (Cu3Au (L1_2) type, ordered, Pm-3m): saturation moment per atom 2.2 μB (extrapolated to 0 K, magnetization).", "Measured on Fe3Pt (Cu3Au type, Pm-3m): saturation moment per atom 2.24 μB (0 K, ordered state).", "Measured on Fe0.75Pt0.25 (Pm-3m): saturation moment per atom 2.15 μB.", "Measured on Fe3Pt (Pm-3m): volume 12.97 Å³/atom (diffraction).", "Measured on Fe3Pt (Pm-3m): volume 14.49 Å³/atom (diffraction)."], "structure": {"cell": {"a": 8.234, "b": 6.097, "c": 4.149}, "sites": [["Fe", "4c", 0, 0.1158, 0.25], ["Fe", "8g", 0.2436, 0.3813, 0.25], ["Pt", "4c", 0, 0.651, 0.25]], "relaxed_in": "r²SCAN", "before_relaxation": {"source": "a calculated one from the Alexandria database", "space_group": "Cmcm", "cell": {"a": 8.211, "b": 6.203, "c": 4.108}, "sites": [["Fe", "4c", 0, 0.1086, 0.25], ["Fe", "8g", 0.2409, 0.3789, 0.25], ["Pt", "4c", 0, 0.6515, 0.25]]}}, "notes_on_the_results": {"notes": ["The crystal lies 41 meV per atom above another structure of this formula, one from Alexandria in space group Pm-3n. That structure has a formation energy of −0.207 eV per atom and 13.2 Å³ per atom, and is listed with 8 atoms in its primitive cell. On its own mesh of k-points, that structure's gap is zero in r²SCAN.", "Another structure of this formula, a measured one (COD 1523353) in space group Pm-3m, lies 11 meV per atom above the crystal."]}, "run_times": {"relaxation_and_ground_state": ["The learned potential PET-OMat, first guess at the structure, which DFT may not use (8 atoms): 9 s on 4 vCPUs (AMD EPYC).", "r²SCAN single point, 9 runs (8 atoms): from 14 s (90 k-points, spin-polarised) to 34 s (420 k-points, spin-polarised, light settings) on 4 vCPUs (Intel Xeon), summing to 3.6 min.", "r²SCAN single point, 12 runs (spin-polarised): from 6 s (16 atoms, 210 k-points, light settings) to 21 s (16 atoms, 420 k-points) on 16 vCPUs (AMD EPYC), summing to 2.4 min.", "r²SCAN relaxation, 6 runs (spin-polarised): from 13 s (8 atoms, 360 k-points, 6 steps) to 31 s (8 atoms, 360 k-points, 14 steps) on 16 vCPUs (AMD EPYC), summing to 2.0 min.", "r²SCAN single point with band energies (8 atoms, 768 k-points, bands at 346 k-points, spin-polarised): 17 s on 16 vCPUs (AMD EPYC).", "r²SCAN single point with density of states (8 atoms, 216 k-points, 1,728-point k-mesh for the density of states, spin-polarised): 16 s on 16 vCPUs (AMD EPYC).", "r²SCAN+SOC single point with density of states (8 atoms, 216 k-points, 1,728-point k-mesh for the density of states): 29 s on 16 vCPUs (AMD EPYC).", "Together these used 1.7 vCPU-hours."]}}